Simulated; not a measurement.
{"formula": "CuTa2O6", "space_group": "Pmmm", "property": "electric field gradients and quadrupole couplings", "method": {"name": "r²SCAN+U (U = 3 eV on Cu)", "program": "dft", "known_error": "In our tests on 74 crystals, none a known magnet or with a U, 83 quadrupole couplings lay typically 10% from the measured ones, but small ones can be far off, and in four salts with nearly degenerate d orbitals Fe's Mössbauer splittings were mostly 1.6 to 3 times too large."}, "notes": ["The gradients are for atoms at rest. Vzz is the tensor's principal value of largest size. A coupling is the size of eQVzz/h, for the isotope's tabulated quadrupole moment Q (Stone, IAEA, INDC(NDS)-0833, 2021). A site's number counts its element's sites in the structure's order.", "Spin–orbit coupling is left out, which can move the gradients at and beside Ta. In our tests it moved some heavy elements' by next to nothing, and Bi's in Bi₂Se₃ by over half.", "The gradients are those of the magnetic state, whose order, uneven filling of the orbitals or slight distortion can give a site a gradient or an asymmetry that the structure's symmetry forbids. Where it makes a site's atoms differ, the largest is given. An NQR line leaves out the hyperfine field of that order, which would split it.", "The remaining notes are on the crystal's structure and ground state.", "In our tests on ten oxides and oxychlorides of divalent Cu, the gap in r²SCAN with a U missed measured ones by 0.4 eV on average, and was from 1.0 too narrow to 0.4 too wide.", "r²SCAN+U can choose the wrong magnetic order, or give one to a crystal that really has none."], "caution": "Some of these results are doubtful; see the notes after them.", "structure": {"cell": {"a": 7.489, "b": 7.522, "c": 7.554}, "sites": [["Cu", "1a", 0, 0, 0], ["Cu", "1b", 0.5, 0, 0], ["Cu", "1c", 0, 0, 0.5], ["Cu", "1f", 0.5, 0.5, 0], ["Ta", "8A", 0.2521, 0.255, 0.2536], ["O", "4u", 0, 0.1879, 0.1826], ["O", "4v", 0.5, 0.2875, 0.3095], ["O", "4w", 0.3109, 0, 0.1831], ["O", "4x", 0.1952, 0.5, 0.2928], ["O", "4y", 0.3127, 0.3155, 0], ["O", "4z", 0.1879, 0.1815, 0.5]], "relaxed_in": "r²SCAN+U (U = 3 eV on Cu)", "starting_structure": "a calculated one from the Open Quantum Materials Database"}, "values": {"sites": {"Cu1": {"Vzz_1e21_V_per_m2": -14.0, "asymmetry": 0.0, "Vzz_axis": "along a", "isotope": "63Cu", "quadrupole_coupling_size_MHz": 74.3, "highest_NQR_line_MHz": 37.2}, "Cu2": {"Vzz_1e21_V_per_m2": -12.8, "asymmetry": 0.03, "Vzz_axis": "along b", "isotope": "63Cu", "quadrupole_coupling_size_MHz": 68.2, "highest_NQR_line_MHz": 34.1}, "Cu3": {"Vzz_1e21_V_per_m2": -12.3, "asymmetry": 0.0, "Vzz_axis": "along c", "isotope": "63Cu", "quadrupole_coupling_size_MHz": 65.5, "highest_NQR_line_MHz": 32.7}, "Cu4": {"Vzz_1e21_V_per_m2": -11.4, "asymmetry": 0.0, "Vzz_axis": "along c", "isotope": "63Cu", "quadrupole_coupling_size_MHz": 60.6, "highest_NQR_line_MHz": 30.3}, "Ta": {"Vzz_1e21_V_per_m2": 13.7, "asymmetry": 0.01, "isotope": "181Ta", "quadrupole_coupling_size_MHz": 1051, "highest_NQR_line_MHz": 225}, "O1": {"Vzz_1e21_V_per_m2": -3.39, "asymmetry": 0.71, "isotope": "17O", "quadrupole_coupling_size_MHz": 2.1, "highest_NQR_line_MHz": 0.583}, "O2": {"Vzz_1e21_V_per_m2": -1.37, "asymmetry": 0.49, "isotope": "17O", "quadrupole_coupling_size_MHz": 0.848, "highest_NQR_line_MHz": 0.244}, "O3": {"Vzz_1e21_V_per_m2": -4.5, "asymmetry": 0.66, "isotope": "17O", "quadrupole_coupling_size_MHz": 2.78, "highest_NQR_line_MHz": 0.779}, "O4": {"Vzz_1e21_V_per_m2": 0.9, "asymmetry": 0.98, "isotope": "17O", "quadrupole_coupling_size_MHz": 0.557, "highest_NQR_line_MHz": 0.148}, "O5": {"Vzz_1e21_V_per_m2": -5.14, "asymmetry": 0.59, "isotope": "17O", "quadrupole_coupling_size_MHz": 3.18, "highest_NQR_line_MHz": 0.9}, "O6": {"Vzz_1e21_V_per_m2": -4.54, "asymmetry": 0.6, "isotope": "17O", "quadrupole_coupling_size_MHz": 2.81, "highest_NQR_line_MHz": 0.794}}}, "ground_state": {"method": "r²SCAN+U", "program": "dft", "energy_above_hull_meV_per_atom": 0, "magnetic_order": "ferrimagnetic", "kind_of_order_is_decided_in_this_method": false}, "notes_on_the_results": {"notes": ["By Löwdin's projections, Cu1's d orbitals hold 9.26 electrons, and dxy + dx²−y² − (dxz + dyz)/2 − dz² is −0.67, with z along the axis of Vzz; Cu2's d orbitals hold 9.27 electrons, and dxy + dx²−y² − (dxz + dyz)/2 − dz² is −0.66, with z along the axis of Vzz; Cu3's d orbitals hold 9.26 electrons, and dxy + dx²−y² − (dxz + dyz)/2 − dz² is −0.66, with z along the axis of Vzz. These counts move charge from anions to cations, so they compare only between sites with like neighbours, and to about 0.03 electron. A positive imbalance makes Vzz more positive, but uneven p orbitals, which aren't counted, often outweigh it.", "Where the asymmetry is near 1, Vzz's sign and axis say little.", "The remaining notes are on the crystal's structure and ground state.", "The magnetic order is undecided, since the lowest states are too close to rank with confidence. Its opposed Cu moments are equal, as in an antiferromagnet, and it counts as ferrimagnetic only because no symmetry relates their sites.", "The electrons with a U may settle in several states, and this is the lowest that a search found in this cell."]}, "run_times": {"this_property": ["r²SCAN+U single point with electric field gradients (36 atoms, 96 k-points, spin-polarised): 46 s on 16 vCPUs (AMD EPYC).", "r²SCAN+U single point (36 atoms, 96 k-points, spin-polarised): 63 s on 16 vCPUs (AMD EPYC).", "Together these used 29 vCPU-minutes."]}}